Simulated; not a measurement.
{"formula": "AgCuAl2Se4", "space_group": "I-42m", "property": "elastic stiffness", "method": {"name": "r²SCAN, from the stresses under strains of about 1% with the atoms relaxed, at 0 K", "program": "dft", "known_error": "In our tests of r²SCAN on semiconductors and insulators without moments, the bulk modulus was typically 6% from the measured one (167 crystals), and the shear modulus 4%, mostly too high (57)."}, "notes": ["The constants are the independent ones, in Voigt's notation, with x along a and y in the plane of a and b.", "The first three moduli are a polycrystal's, as Hill's means of Reuss's and Voigt's bounds, and they give the sound speeds and the Debye temperature. The hydrostatic bulk modulus is a single crystal's, in the limit of zero pressure. The minimum conductivity is Cahill's estimate of what vibrations alone would carry in the same solid fully disordered, at high temperature, and isn't the crystal's.", "An elastically stable crystal can still have unstable vibrations.", "The remaining notes are on the crystal's structure and ground state.", "r²SCAN puts Cu's and Ag's filled d levels too high, so such a compound's gap is typically 0.6 to 1.1 eV too narrow, and can close."], "values": {"bulk_modulus_GPa": 66.3, "shear_modulus_GPa": 23.3, "young_modulus_GPa": 62.6, "poisson_ratio": 0.34, "elastically_stable": true, "elastic_constants_GPa": {"C11": 86.6, "C12": 59.5, "C13": 54.7, "C33": 86.1, "C44": 29.1, "C66": 36.4}, "density_g_per_cm3": 4.88, "hydrostatic_bulk_modulus_GPa": 66.3, "bulk_modulus_bounds_GPa": [66.3, 66.3], "shear_modulus_bounds_GPa": [21.7, 24.9], "universal_anisotropy_index": 0.75, "bulk_over_shear_modulus": 2.84, "young_moduli_along_x_y_z_GPa": [40.0, 40.0, 45.1], "linear_compressibilities_along_x_y_z_per_TPa": [4.76, 4.76, 5.56], "longitudinal_sound_speed_km_per_s": 4.47, "transverse_sound_speed_km_per_s": 2.19, "mean_sound_speed_km_per_s": 2.46, "debye_temperature_K": 257, "minimum_lattice_thermal_conductivity_W_per_m_K": 0.61}, "structure": {"cell": {"a": 5.595, "c": 11.775}, "sites": [["Ag", "2a", 0, 0, 0], ["Cu", "2b", 0, 0, 0.5], ["Al", "4d", 0, 0.5, 0.25], ["Se", "8i", 0.2346, 0.2346, 0.368]], "relaxed_in": "r²SCAN", "starting_structure": "a calculated one from the Alexandria database"}, "ground_state": {"method": "r²SCAN", "program": "dft", "energy_above_hull_meV_per_atom": 34, "magnetic_order": "none"}, "run_times": {"this_property": ["r²SCAN relaxation in a fixed cell for the elastic constants, 5 runs (8 atoms, 147 k-points): from 20 s (2 steps) to 55 s (4 steps) on 4 vCPUs, summing to 3.1 min."]}}